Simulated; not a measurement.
{"formula": "La3Mg4Al2", "space_group": "C2/m", "property": "plasma frequency and Fermi velocity", "method": {"name": "r²SCAN", "program": "The DFT code and BoltzTraP2 26.3.1", "known_error": "In our tests on 28 metals, its plasma frequencies missed the measured ones by 13% in the median and were mostly too high, most of all in the magnets Fe and FeSn, at 1.7 and 2.6 times the measured."}, "notes": ["BoltzTraP2 interpolated the bands from 4991 irreducible k-points. The sums over the Fermi surface are at 300 K, without spin–orbit coupling. The plasma frequency is Drude's, unscreened. All electrons are taken to have one mean free path λ, which isn't calculated. Correlations that make electrons heavier are left out."], "values": {"plasma_frequency_eV": 2.59, "rms_fermi_velocity_1e5_m_per_s": 3.15, "resistivity_times_mean_free_path_1e-16_ohm_m2": 25.2, "lowest_plasma_frequency_eV": 2.14, "highest_plasma_frequency_eV": 2.88, "resistivity_times_mean_free_path_along_best_axis_1e-16_ohm_m2": 21.2, "resistivity_times_mean_free_path_along_worst_axis_1e-16_ohm_m2": 33.3}, "structure": {"cell": {"a": 11.333, "b": 4.86, "c": 9.925, "beta": 115.12}, "sites": [["La", "2a", 0, 0, 0], ["La", "4i", 0.486, 0, 0.7017], ["Mg", "4i", 0.1426, 0, 0.5545], ["Mg", "4i", 0.2595, 0, 0.8903], ["Al", "4i", 0.2344, 0, 0.3234]], "relaxed_in": "r²SCAN", "starting_structure": "a calculated one from the Alexandria database"}, "ground_state": {"method": "r²SCAN", "program": "dft", "energy_above_hull_meV_per_atom": 102, "magnetic_order": "none"}, "notes_on_the_results": {"notes": ["The plasma frequency is 2.88 eV along b, 2.70 along c and 2.14 normal to the bc plane, with a root mean square of 2.59. On their own k-mesh, these sums have 0.71 states per eV and atom at the Fermi level.", "The resistivity times λ is 21.2 × 10⁻¹⁶ Ω m² along b, 23.8 at 3° from c and 33.3 at 3° from the normal to the bc plane, with a harmonic mean of 25.2."]}, "run_times": {"this_property": ["r²SCAN single point with band energies, 10 runs (9 atoms, 192 k-points): from 7 s (bands at 82 k-points) to 57 s (bands at 2,496 k-points) on 16 vCPUs (AMD EPYC), summing to 4.5 min.", "BoltzTraP2, band interpolation and Boltzmann transport, 4 runs (9 atoms, 6 bands): from 3 s (82 irreducible k-points) to 14 s (1,829 irreducible k-points) on 4 vCPUs (Intel Xeon), summing to 23 s.", "BoltzTraP2, band interpolation and Boltzmann transport (9 atoms, 6 bands, 4,991 irreducible k-points): 2.5 min on 32 vCPUs (AMD EPYC).", "Together these used 2.5 vCPU-hours."]}}